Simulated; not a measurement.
{"formula": "Cu2SbCl6", "space_group": "C2", "property": "orbital make-up of the electronic states", "method": {"name": "r²SCAN+U+rVV10 (U = 3 eV on Cu), with Löwdin's projections of the states", "program": "our DFT code", "known_error": "In our tests on eleven compounds of Cr to Ni, VASP's U, which acts on other orbitals than our DFT code's, gave the d states 1 to 9 points more of the valence edge, in one made the lowest empty state another band's, and moved the d states' centre up by up to 0.4 eV and the anion's p down by up to 0.6 in the five where those were compared, while another choice of orbitals often changes a share by 10 to 60% of itself."}, "notes": ["Our DFT code projects the states on free atoms' orbitals, made orthogonal by Löwdin's method, and our own script averages over energy, so counts and shares are approximate.", "A shell's centre is the mean energy of the middle 80% of its filled states, over all its element's atoms, and its marks are the means around their 10% and 90% points. Its count includes its share of the bonds, so a formally empty shell has one too.", "Energies are from the valence-band top, and states are counted down to −12 eV, or −17 for Sb 5s, Sb 5p and Cl 3p. A shell may have gaps between its marks, so its centre is a mean and needn't be a level. Weight in a distant band can pull a mark far out, and the centre too.", "The U lowers the filled states of the shell that it acts on and raises the empty ones, so these figures depend on its size.", "The shares of the highest filled and the lowest empty state are means over any states that are degenerate with them. Those within 0.3 eV can differ, since a flatter band nearby can outweigh that state.", "The rest of the states lies in shells that aren't named, such as most elements' outer s, or in no orbital, as between the atoms. Most metals' empty p shells aren't projected on, so their neighbours' counts and shares take in part of that weight.", "These states are calculated without spin–orbit coupling, which would split Sb 5p.", "The remaining notes are on the crystal's structure and ground state.", "In our tests on five chlorides and bromides, the gap in r²SCAN with a U was up to 1.5 eV too narrow.", "r²SCAN+U+rVV10 can choose the wrong magnetic order, or give one to a crystal that really has none."], "caution": "The crystal's structure or ground state is in some doubt; see the notes after the results.", "values": {"filled_shells": {"Cu 3d": {"electrons_per_atom": 9.6, "centre_eV": -2.5, "lower_mark_eV": -4.2, "upper_mark_eV": -0.8}, "Sb 5s": {"electrons_per_atom": 1.9, "centre_eV": -7.65, "lower_mark_eV": -12.8, "upper_mark_eV": -0.8}, "Sb 5p": {"electrons_per_atom": 2.0, "centre_eV": null, "lower_mark_eV": null, "upper_mark_eV": -2.2}, "Cl 3p": {"electrons_per_atom": 5.5, "centre_eV": -2.89, "lower_mark_eV": -4.9, "upper_mark_eV": -0.9}}, "shares_within_0.3_eV_of_the_valence_band_top_percent": {"Cu 3d": 52, "Cl 3p": 41, "Sb 5s": 3, "Sb 5p": 1, "the rest": 3}, "shares_within_0.3_eV_of_the_conduction_band_bottom_percent": {"Cu 3d": 58, "Cl 3p": 38, "Sb 5s": 1, "the rest": 3}, "shares_of_the_highest_filled_state_percent": {"Cu 3d": 58, "Cl 3p": 37, "Sb 5s": 1, "the rest": 3}, "shares_of_the_lowest_empty_state_percent": {"Cu 3d": 62, "Cl 3p": 34, "the rest": 3}, "other_spins_edge_below_the_valence_band_top_eV": 0.25, "other_spins_edge_above_the_conduction_band_bottom_eV": 2.58, "top_and_bottom_have_opposite_spins": false}, "structure": {"cell": {"a": 12.167, "b": 11.275, "c": 6.555, "beta": 100.55}, "sites": [["Cu", "4c", 0.1645, 0, 0.1021], ["Cu", "4c", 0.184, 0.871, 0.5742], ["Sb", "2a", 0, 0.325, 0], ["Sb", "2b", 0, 0.5545, 0.5], ["Cl", "4c", 0.1177, 0.6993, 0.3637], ["Cl", "4c", 0.1214, 0.1752, 0.8897], ["Cl", "4c", 0.1238, 0.3376, 0.3818], ["Cl", "4c", 0.1262, 0.8554, 0.876], ["Cl", "4c", 0.1289, 0.0361, 0.4087], ["Cl", "4c", 0.1364, 0.5288, 0.8668]], "relaxed_in": "r²SCAN+U+rVV10 (U = 3 eV on Cu)", "starting_structure": "a calculated one from the Alexandria database"}, "ground_state": {"method": "r²SCAN+U+rVV10", "program": "our DFT code", "energy_above_hull_meV_per_atom": 80, "magnetic_order": "ferromagnetic", "kind_of_order_is_decided_in_this_method": false}, "notes_on_the_results": {"notes": ["Part of Sb 5p lies far down, among the s bands, which pull its lower mark down to −15.3 eV, and can pull its centre too, which comes out at −5.57 eV, so neither is given as a value.", "The remaining notes are on the crystal's structure and ground state.", "The crystal's relaxation began in space group C2/c with 18 atoms in the primitive cell, and didn't keep that symmetry.", "The magnetic order is undecided, since the lowest states are too close to rank with confidence.", "The gap depends on the order: in r²SCAN+U+rVV10 and on the same k-points, another state, with opposed spins and no net moment, has a gap that is 0.06 eV wider.", "The electrons with a U may settle in several states, and this is the lowest that a search found in this cell."]}, "run_times": {"this_property": ["Our DFT code, r²SCAN+U+rVV10 single point with density of states (36 atoms, 4×4×4 k-mesh, 7×7×7 k-mesh for the density of states, spin-polarised): 21 min on 16 vCPUs (Intel Xeon)."]}}